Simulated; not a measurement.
{"formula": "MgAlCrO4", "space_group": "Imma", "property": "surface energy and band edges", "of": {"face": "(0 1 3)", "termination": "half a plane of Cr, with 2 O at 0.47 Å beneath it as cut"}, "method": {"name": "r²SCAN+U (U = 1 eV on Cr) on a slab, with HSE06 for the band edges that are marked so", "program": "dft", "known_error": "Magnets with a gap are untested, and on ten faces of other crystals ionisation energies were on average 0.8 eV too low in r²SCAN and 0.4 eV off in HSE06, and up to 1.7 and 1.1 too low. No slab in those tests had a U."}, "notes": ["The slab was started in the crystal's magnetic order, and no other was tried at the face.", "The band edges are the crystal's own, and leave out the face's states in the gap.", "The moments are sizes, for each element's outermost atoms, however deep those lie. Each is within a sphere whose radius is about 0.4 of its atom's shortest bond, so a change in that bond at the face changes the value by that alone.", "The cut leaves half of one plane on each side, and a face that ends in a whole plane can have very different values.", "The cut breaks 9.0 Cr–O (1.99 to 2.00 Å), 7.2 Al–O (1.91 Å) and 3.6 Mg–O (1.97 Å) bonds per nm², for the two new faces together.", "With a U, the d or f electrons at a face may have several states, and no other was sought.", "The slab is bare and stoichiometric. A learned potential (PET-OMat) chose its cut and starting positions, from which r²SCAN+U relaxed it, with its middle held. A reconstruction may have been missed.", "The remaining notes are on the crystal's structure and ground state.", "In our tests on oxides, the gap in r²SCAN with a U missed measured ones by 0.5 eV on average, and was about as often too wide as too narrow.", "r²SCAN+U can choose the wrong magnetic order, or give one to a crystal that really has none."], "caution": "Some of these results are doubtful; see the notes after them.", "structure": {"cell": {"a": 5.765, "b": 5.825, "c": 8.265}, "sites": [["Mg", "4e", 0, 0.25, 0.6254], ["Al", "4c", 0.25, 0.25, 0.25], ["Cr", "4a", 0, 0, 0], ["O", "8h", 0, 0.0296, 0.2412], ["O", "8i", 0.2331, 0.25, 0.0198]], "relaxed_in": "r²SCAN+U (U = 1 eV on Cr)", "starting_structure": "a calculated one, made by putting other elements into a structure from the Materials Project or the Crystallography Open Database and relaxing it with the learned potential PET-OMat", "slab": {"atoms": 224, "thickness_A": 19.9, "surface_cell": {"a": 5.76, "b": 19.33, "gamma": 90.0}}}, "values": {"surface_energy_J_per_m2": 2.09, "ionisation_energy_eV": 5.88, "electron_affinity_eV": 2.22, "ionisation_energy_hse06_eV": 6.77, "electron_affinity_hse06_eV": 1.58, "gap_at_face_eV": 1.01, "filled_surface_states_above_valence_top_eV": 1.28, "empty_surface_states_below_conduction_bottom_eV": 1.36, "tensile_surface_stress_averaged_over_directions_N_per_m": 0.9, "outer_atoms_move_out_from_slab_middle_A": {"Cr": -0.15}, "moment_within_spheres_of_topmost_atoms_μB": {"Cr": 2.8}, "their_moment_within_spheres_in_the_crystal_μB": {"Cr": 2.44}}, "ground_state": {"method": "r²SCAN+U", "program": "dft", "energy_above_hull_meV_per_atom": 2, "magnetic_order": "antiferromagnetic"}, "notes_on_the_results": {"notes": ["Another cut of this face, which the learned potential puts about as low or lower, wasn't calculated to the end or failed a check."]}, "run_times": {"this_property": ["The learned potential PET-OMat, first guess at the structure, which DFT may not use (28 atoms): 7 s on 4 vCPUs (Intel Xeon).", "The learned potential PET-OMat, screening and relaxations of candidate slabs, 6 runs: from 13 s (at most 96 atoms) to 5.8 min (at most 200 atoms, 6 faces) on 16 vCPUs, summing to 17 min.", "r²SCAN+U relaxation in a fixed cell, 6 runs (spin-polarised, cell with vacuum): from 56 s (84 atoms, 4 k-points, 5 steps) to 34 min (224 atoms, 8 k-points, 8 steps) on 16 vCPUs, summing to 44 min.", "r²SCAN+U single point, 3 runs (spin-polarised): from 25 s (28 atoms, 54 k-points) to 2.6 min (84 atoms, 9 k-points, cell with vacuum) on 4 vCPUs (Intel Xeon), summing to 3.5 min.", "r²SCAN+U single point, 21 runs (spin-polarised): from 9 s (28 atoms, 60 k-points) to 21 min (84 atoms, 100 k-points, cell with vacuum) on 16 vCPUs, summing to 90 min.", "r²SCAN+U single point (224 atoms, 30 k-points, spin-polarised, cell with vacuum): 19 min on 32 vCPUs (Intel Xeon).", "r²SCAN+U single point with band energies, 3 runs (spin-polarised, cell with vacuum): from 3.2 min (140 atoms, 9 k-points, bands at 16 k-points) to 64 min (224 atoms, 10 k-points, bands at 13 k-points) on 16 vCPUs, summing to 73 min.", "r²SCAN+U single point with band energies (28 atoms, 24 k-points, bands at 1 k-point, spin-polarised): 20 s on 4 vCPUs (Intel Xeon).", "HSE06 single point with band energies (28 atoms, 24 k-points, bands at 2 k-points, spin-polarised): 82 s on 16 vCPUs (Intel Xeon).", "HSE06 single point, 3 runs (spin-polarised, cell with vacuum): from 2.8 min (56 atoms, 9 k-points) to 11 min (140 atoms, 3 k-points) on 16 vCPUs, summing to 21 min.", "Together these used 76 vCPU-hours.", "These runs were for 7 cuts of its faces together."]}}